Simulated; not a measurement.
{"formula": "Rb3Ta2AsS11", "space_group": "Cc", "property": "the band gap in the modified Becke–Johnson potential, a semilocal stand-in for a hybrid", "method": {"name": "the mBJ potential, starting from the crystal as relaxed in r²SCAN+rVV10", "program": "VASP 6.6.1", "run_in": "mBJ", "in_general": "Tran and Blaha's potential (2009) is made for gaps. It is self-consistent on the ground state's structure and magnetic order, without spin–orbit coupling. In our tests against measured gaps, it erred by 0.2 eV without bias for 29 common s–p semiconductors, where r²SCAN was 0.55 too low. mBJ averaged 0.7 too low for wide-gap insulators, 0.4 for empty d shells and 1.3 for copper(I). Open d shells can be far off. VASP gives the potential and its levels, and our own scripts find the band edges.", "caveats": ["The authors of mBJ fitted its two parameters to the measured band gaps of 23 solids, and this crystal may have been among them."]}, "values": {"band_gap_in_mBJ_in_eV": 2.48, "excess_of_the_least_direct_gap_over_the_band_gap_in_mBJ_in_eV": 0.05}, "structure": {"cell": {"a": 14.492, "b": 12.793, "c": 9.602, "beta": 99.45}, "sites": [["Rb", "4a", 0, 0.0655, 0], ["Rb", "4a", 0.1175, 0.4188, 0.7573], ["Rb", "4a", 0.2478, 0.0782, 0.6701], ["Ta", "4a", 0.1998, 0.2303, 0.2773], ["Ta", "4a", 0.3851, 0.2928, 0.091], ["As", "4a", 0.4656, 0.1568, 0.8296], ["S", "4a", 0.0317, 0.1672, 0.681], ["S", "4a", 0.0959, 0.3047, 0.074], ["S", "4a", 0.1177, 0.3424, 0.4293], ["S", "4a", 0.1328, 0.0826, 0.3308], ["S", "4a", 0.202, 0.2085, 0.0217], ["S", "4a", 0.2986, 0.4566, 0.0359], ["S", "4a", 0.3052, 0.4057, 0.2415], ["S", "4a", 0.332, 0.2509, 0.473], ["S", "4a", 0.3658, 0.1673, 0.3024], ["S", "4a", 0.3997, 0.3151, 0.8379], ["S", "4a", 0.4012, 0.1032, 0.0196]], "relaxed_in": "r²SCAN+rVV10", "starting_structure": "a measured one from the Crystallography Open Database"}, "notes_on_the_results": {"notes": ["Band gap in mBJ, by VASP, on the structure that r²SCAN+rVV10 gave: 2.48 eV, indirect, from Γ to a point near k = (0.78, 0.06, 0.41). The least direct gap is 2.53 eV, at a point near k = (0.6, 0.05, 0.37). Here k is in the reciprocal axes of the conventional cell.", "The potential's strength c, which follows from the cell's mean of |∇ρ|/ρ, is 1.29. Becke and Johnson's own potential has c = 1.", "Band gap in r²SCAN+rVV10 itself, by our DFT code in the ground state: 2.10 eV, indirect, from Γ to a point near k = (0.85, 0, −0.58)."]}, "run_times": {"this_calculation": ["VASP, mBJ ground state and band-edge search (34 atoms, 12 k-points): 37 min on 16 vCPUs (AMD EPYC)."]}}